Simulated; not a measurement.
{"formula": "Ba2AgGaSe5", "space_group": "Cmc2_1", "property": "orbital make-up of the electronic states", "method": {"name": "r²SCAN+rVV10, with Löwdin's projections of the states", "program": "our DFT code", "known_error": "In our tests on 61 crystals, our DFT code and VASP agreed within 0.05 eV on a centre and 1 point on a share nine times in ten, but another choice of orbitals often changes a share by 10 to 60% of itself, and typically moves a centre by 0.1 eV, or by 0.3 for an early metal's d and 0.7 for a metal's p."}, "notes": ["Our DFT code projects the states on free atoms' orbitals, made orthogonal by Löwdin's method, and our own script averages over energy, so counts and shares are approximate.", "A shell's centre is the mean energy of the middle 80% of its filled states, over all its element's atoms, and its marks are the means around their 10% and 90% points. Its count includes its share of the bonds, so a formally empty shell has one too.", "Energies are from the valence-band top, and states are counted down to −12 eV, or −17 for Ba 5p, Ga 4s, Ga 4p and Se 4p. A shell may have gaps between its marks, so its centre is a mean and needn't be a level. Weight in a distant band can pull a mark far out, and the centre too.", "The shares of the highest filled and the lowest empty state are means over any states that are degenerate with them. Those within 0.3 eV can differ, since a flatter band nearby can outweigh that state.", "The rest of the states lies in shells that aren't named, such as most elements' outer s, or in no orbital, as between the atoms. Most metals' empty p shells aren't projected on, so their neighbours' counts and shares take in part of that weight.", "The empty d shell of Ba is projected on for the shares, and not for the counts.", "The d shell of Ba is wide enough to take in part of the neighbours' states, so its weight in the filled states can be too high.", "These states are calculated without spin–orbit coupling, which would split Ba 5p and Se 4p.", "The remaining notes are on the crystal's structure and ground state.", "r²SCAN+rVV10 puts Cu's and Ag's filled d levels too high, so such a compound's gap is typically 0.6 to 1.1 eV too narrow, and can close."], "values": {"filled_shells": {"Ag 4d": {"electrons_per_atom": 9.9, "centre_eV": -4.1, "lower_mark_eV": -4.9, "upper_mark_eV": -2.5}, "Ba 5p": {"electrons_per_atom": 6.0, "centre_eV": -13.29, "lower_mark_eV": -14.1, "upper_mark_eV": -12.3}, "Ga 4s": {"electrons_per_atom": 1.1, "centre_eV": -7.84, "lower_mark_eV": -14.0, "upper_mark_eV": -5.4}, "Ga 4p": {"electrons_per_atom": 1.8, "centre_eV": null, "lower_mark_eV": null, "upper_mark_eV": -2.6}, "Se 4p": {"electrons_per_atom": 4.8, "centre_eV": -2.82, "lower_mark_eV": -5.4, "upper_mark_eV": -1.3}}, "shares_within_0.3_eV_of_the_valence_band_top_percent": {"Se 4p": 75, "Ag 4d": 17, "Ba 5d": 6, "Ga 4p": 1, "the rest": 2}, "shares_within_0.3_eV_of_the_conduction_band_bottom_percent": {"Se 4p": 31, "Ga 4s": 20, "Ga 4p": 15, "Ba 5d": 15, "the rest": 18}, "shares_of_the_highest_filled_state_percent": {"Se 4p": 78, "Ag 4d": 17, "Ba 5d": 3, "the rest": 1}, "shares_of_the_lowest_empty_state_percent": {"Se 4p": 27, "Ga 4s": 25, "Ga 4p": 16, "Ba 5d": 16, "the rest": 16}}, "structure": {"cell": {"a": 4.258, "b": 21.344, "c": 10.996}, "sites": [["Ag", "4a", 0, 0.1852, 0], ["Ba", "4a", 0, 0.0534, 0.2197], ["Ba", "4a", 0, 0.1793, 0.5952], ["Ga", "4a", 0, 0.4049, 0.337], ["Se", "4a", 0, 0.0523, 0.9305], ["Se", "4a", 0, 0.293, 0.3465], ["Se", "4a", 0, 0.3302, 0.6643], ["Se", "4a", 0, 0.3648, 0.8766], ["Se", "4a", 0, 0.4398, 0.1323]], "relaxed_in": "r²SCAN+rVV10", "starting_structure": "a calculated one from the Alexandria database"}, "ground_state": {"method": "r²SCAN+rVV10", "program": "our DFT code", "energy_above_hull_meV_per_atom": 81, "magnetic_order": "none"}, "notes_on_the_results": {"notes": ["Part of Ga 4p lies far down, among the s bands, which pull its lower mark down to −13.7 eV, and can pull its centre too, which comes out at −6.41 eV, so neither is given as a value.", "The highest energy at which Ba 5p holds most of the states is −12.54 eV, with no empty range between that and the next filled states."]}, "run_times": {"this_property": ["Our DFT code, r²SCAN+rVV10 single point with density of states, 2 runs (18 atoms, 147 k-points, 845-point k-mesh for the density of states): 2.8 to 3.4 min each on 16 vCPUs (AMD EPYC).", "Of these, the runs added for the analysis of the shells (methods run: r²SCAN+rVV10) used 54 vCPU-minutes.", "Of these, the runs added for the analysis of the band edges (methods run: r²SCAN+rVV10) used 45 vCPU-minutes.", "A calculation may also rest on runs that weren't added for it."]}}